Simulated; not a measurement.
{"formula": "BaCaGa2Si2", "space_group": "P6_3/mmc", "property": "orbital make-up of the electronic states", "method": {"name": "r²SCAN, with Löwdin's projections of the states", "program": "our DFT code", "known_error": "In our tests on 61 crystals, our DFT code and VASP agreed within 0.05 eV on a centre and 1 point on a share nine times in ten, but another choice of orbitals often changes a share by 10 to 60% of itself, and typically moves a centre by 0.1 eV, or by 0.3 for an early metal's d and 0.7 for a metal's p."}, "notes": ["Our DFT code projects the states on free atoms' orbitals, made orthogonal by Löwdin's method, and our own script averages over energy, so counts and shares are approximate.", "A shell's centre is the mean energy of the middle 80% of its filled states, over all its element's atoms, and its marks are the means around their 10% and 90% points. Its count includes its share of the bonds, so a formally empty shell has one too.", "Energies are from the Fermi level, and states are counted down to −17 eV. A shell may have gaps between its marks, so its centre is a mean and needn't be a level. Weight in a distant band can pull a mark far out, and the centre too.", "Densities of states are of both spins, and are converged to about 5%, except beside narrow peaks and in dips. Those at the Fermi level are averaged over about 0.1 eV, so beside a steep edge they take in its tail.", "The rest of the states lies in shells that aren't named, such as most elements' outer s, or in no orbital, as between the atoms. Most metals' empty p shells aren't projected on, so their neighbours' counts and shares take in part of that weight.", "The empty d shells of Ba and Ca are projected on for the shares, and not for the counts.", "The d shells of Ba and Ca are wide enough to take in part of the neighbours' states, so their weight at the Fermi level can be too high.", "These states are calculated without spin–orbit coupling, which would split Ba 5p."], "structure": {"cell": {"a": 4.173, "c": 19.072}, "sites": [["Ba", "2a", 0, 0, 0], ["Ca", "2b", 0, 0, 0.25], ["Ga", "4f", "1/3", "2/3", 0.1473], ["Si", "4f", "1/3", "2/3", 0.6278]], "relaxed_in": "r²SCAN", "starting_structure": "a calculated one from the Open Quantum Materials Database"}, "values": {"filled_shells": {"Ba 5p": {"electrons_per_atom": 6.0, "centre_eV": -13.88, "lower_mark_eV": -14.2, "upper_mark_eV": -13.0}, "Ga 4s": {"electrons_per_atom": 1.1, "centre_eV": -7.49, "lower_mark_eV": -10.1, "upper_mark_eV": -3.8}, "Ga 4p": {"electrons_per_atom": 2.6, "centre_eV": -3.38, "lower_mark_eV": -8.6, "upper_mark_eV": -0.8}, "Si 3p": {"electrons_per_atom": 3.3, "centre_eV": -3.05, "lower_mark_eV": -7.2, "upper_mark_eV": -1.2}}, "states_at_the_fermi_level_per_eV_per_atom": 0.47, "mean_states_per_eV_per_atom_in_ranges_from_the_fermi_level": {"−1.5 to 0 eV": 0.29, "−0.3 to 0 eV": 0.39, "0 to 0.3 eV": 0.43, "0 to 1.5 eV": 0.39}, "shares_at_the_fermi_level_percent": {"Ba 5d": 34, "Ga 4p": 25, "Ca 3d": 18, "Si 3p": 13, "Ga 4s": 2, "the rest": 8}, "states_at_the_fermi_level_per_eV_per_atom_of_its_element": {"Ba 5d": 0.95, "Ca 3d": 0.51, "Ga 4s": 0.029, "Ga 4p": 0.34, "Si 3p": 0.18}}, "ground_state": {"method": "r²SCAN", "program": "our DFT code", "energy_above_hull_meV_per_atom": 1, "magnetic_order": "none"}, "notes_on_the_results": {"notes": ["Within 1.5 eV of the Fermi level the density of states, per eV and atom and averaged over about 0.1 eV, is highest (0.59) at the upper end of that range. Within 1.5 eV of the Fermi level it is lowest (0.17) at −0.55 eV."]}, "run_times": {"this_property": ["Our DFT code, r²SCAN single point with density of states, 2 runs (12 atoms, 300 k-points, 1,296-point k-mesh for the density of states): 15 to 18 s each on 16 vCPUs (AMD EPYC).", "Of these, the runs added for the analysis of the shells (methods run: r²SCAN) used 4.0 vCPU-minutes.", "Of these, the runs added for the analysis of the Fermi level (methods run: r²SCAN) used 4.8 vCPU-minutes.", "A calculation may also rest on runs that weren't added for it."]}}